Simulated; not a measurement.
{"formula": "Ca2MnN3", "space_group": "Cmce", "property": "electric field gradients and quadrupole couplings", "method": {"name": "r²SCAN", "program": "dft", "known_error": "In our tests on 74 crystals, none a known magnet or with a U, 83 quadrupole couplings lay typically 10% from the measured ones, but small ones can be far off, and in four salts with nearly degenerate d orbitals Fe's Mössbauer splittings were mostly 1.6 to 3 times too large."}, "notes": ["The gradients are for atoms at rest. Vzz is the tensor's principal value of largest size. A coupling is the size of eQVzz/h, for the isotope's tabulated quadrupole moment Q (Stone, IAEA, INDC(NDS)-0833, 2021). A site's number counts its element's sites in the structure's order.", "The gradients are those of the magnetic state, whose order, uneven filling of the orbitals or slight distortion can give a site a gradient or an asymmetry that the structure's symmetry forbids. Where it makes a site's atoms differ, the largest is given. An NQR line leaves out the hyperfine field of that order, which would split it.", "The remaining notes are on the crystal's structure and ground state.", "r²SCAN can choose the wrong magnetic order, or give one to a crystal that really has none."], "caution": "Some of these results are doubtful; see the notes after them.", "values": {"sites": {"Ca1": {"Vzz_1e21_V_per_m2": -3.53, "asymmetry": 0.01, "isotope": "43Ca", "quadrupole_coupling_size_MHz": 3.48, "highest_NQR_line_MHz": 0.747}, "Ca2": {"Vzz_1e21_V_per_m2": -2.22, "asymmetry": 0.95, "isotope": "43Ca", "quadrupole_coupling_size_MHz": 2.19, "highest_NQR_line_MHz": 0.424}, "Mn": {"Vzz_1e21_V_per_m2": 0.94, "asymmetry": 0.0, "Vzz_axis": "at 17° to its shortest bond (to N)", "isotope": "55Mn", "quadrupole_coupling_size_MHz": 7.53, "highest_NQR_line_MHz": 2.26}, "N1": {"Vzz_1e21_V_per_m2": -1.53, "asymmetry": 0.57, "isotope": "14N", "quadrupole_coupling_size_MHz": 0.755, "highest_NQR_line_MHz": 0.674}, "N2": {"Vzz_1e21_V_per_m2": -0.57, "asymmetry": 0.77, "isotope": "14N", "quadrupole_coupling_size_MHz": 0.28, "highest_NQR_line_MHz": 0.264}, "N3": {"Vzz_1e21_V_per_m2": 1.17, "asymmetry": 0.98, "isotope": "14N", "quadrupole_coupling_size_MHz": 0.58, "highest_NQR_line_MHz": 0.577}}}, "structure": {"cell": {"a": 5.404, "b": 10.38, "c": 11.543}, "sites": [["Ca", "8f", 0, 0.049, 0.1455], ["Ca", "8f", 0, 0.1388, 0.5764], ["Mn", "8f", 0, 0.2482, 0.3384], ["N", "8e", 0.25, 0.2964, 0.25], ["N", "8f", 0, 0.0833, 0.3643], ["N", "8f", 0, 0.1567, 0.9619]], "relaxed_in": "r²SCAN", "starting_structure": "a calculated one from the Materials Project"}, "ground_state": {"method": "r²SCAN", "program": "dft", "energy_above_hull_meV_per_atom": 0, "magnetic_order": "antiferromagnetic"}, "notes_on_the_results": {"notes": ["Among the atoms of Mn, Vzz lies along 2 different directions.", "By Löwdin's projections, Mn's d orbitals hold 5.41 electrons, and dxy + dx²−y² − (dxz + dyz)/2 − dz² is +0.04, with z along the axis of Vzz. These counts move charge from anions to cations, so they compare only between sites with like neighbours, and to about 0.03 electron. A positive imbalance makes Vzz more positive, but uneven p orbitals, which aren't counted, often outweigh it.", "Where the asymmetry is near 1, Vzz's sign and axis say little.", "The remaining notes are on the crystal's structure and ground state.", "Without a U, the gap in r²SCAN of a compound with moments on an open d shell can be several times too narrow."]}, "run_times": {"this_property": ["r²SCAN single point with electric field gradients (48 atoms, 72 k-points, spin-polarised): 46 s on 16 vCPUs (AMD EPYC).", "r²SCAN single point (48 atoms, 72 k-points, spin-polarised): 64 s on 16 vCPUs (AMD EPYC).", "Together these used 29 vCPU-minutes."]}}